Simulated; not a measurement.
{"formula": "Ba2AuScO6", "space_group": "R-3m", "property": "refractive index and optical absorption", "method": {"name": "r²SCAN by independent particles, moved to HSE06's gap, without excitons, local fields, phonons or spin–orbit coupling", "program": "dft", "known_error": "In our tests on 54 crystals with direct gaps over 1.2 eV, it missed the refractive index measured below the gap by 3% on average, while Abbe numbers were about a quarter too high, and absorption near the edge was often only half the measured."}, "notes": ["If p, d or f levels of Au form a band edge, spin–orbit coupling mixes them, which can brighten a weak or forbidden transition, though not one that parity forbids.", "If this gap lies between the filled and the empty d levels of Au, excitations within that shell can absorb light far below it.", "The onsets share the error of HSE06's gap. In our one test on a compound with trivalent Cu, Ag or Au, the mixed-valent AgO, HSE06's gap was a few tenths of an eV narrower than the measured one, though it often overstates other metals' gaps between d levels.", "Coordinates of k are in the reciprocal axes of the conventional cell.", "The remaining notes are on the crystal's structure and ground state.", "In our tests on compounds of Rh, Ir, Pd, Pt or Au with oxygen or a halogen, the gap in r²SCAN was typically 30 to 50% narrower than HSE06's, which may itself be too wide."], "values": {"refractive_index_at_long_wavelengths": 2.24, "electronic_permittivity": 5.02, "refractive_index_at_589_nm": 2.34, "refractive_index_at_589_nm_by_polarisation": {"across c": 2.31, "along c": 2.4}, "birefringence_at_long_wavelengths": 0.071, "birefringence_at_589_nm": 0.089, "abbe_number": 16, "onset_of_direct_absorption_at_1_per_μm_eV": 3.75, "onset_above_band_gap_eV": 0.08, "onset_of_direct_absorption_at_10_per_μm_eV": 3.91, "direct_absorption_at_589_nm_per_μm": 0, "efficiency_of_an_ideal_solar_cell_0.5_μm_thick_by_direct_absorption_percent": 0.4}, "structure": {"cell": {"a": 5.856, "c": 29.203}, "sites": [["Ba", "6c", 0, 0, 0.1302], ["Ba", "6c", 0, 0, 0.2852], ["Au", "3a", 0, 0, 0], ["Au", "3b", 0, 0, 0.5], ["Sc", "6c", 0, 0, 0.4065], ["O", "18h", 0.1554, 0.8446, 0.4573], ["O", "18h", 0.161, 0.839, 0.0388]], "relaxed_in": "r²SCAN", "starting_structure": "a calculated one from the Alexandria database"}, "ground_state": {"method": "r²SCAN", "program": "dft", "energy_above_hull_meV_per_atom": 21, "magnetic_order": "none"}, "notes_on_the_results": {"notes": ["Every transition is moved up by 1.24 eV, which makes the least direct gap 3.68 eV, as in HSE06. That is also its band gap, to within 0.02 eV.", "The transition across r²SCAN's least direct gap, at the zone-boundary point k = (0, 0.5, 1), is forbidden or nearly so: its Kane energy 2|p|²/m is under 0.01 eV. The first transition at that point whose mean Kane energy is 1 eV or more lies 0.98 eV higher.", "The polarisations' onsets lie close together: their spread, from where one reaches 1 per μm to where all do, is 0.05 eV.", "Up to 11 eV, the mean ε₂, smoothed by 0.1 eV, has peaks of 6.3 at 4.5 eV, 11 at 6.9 eV and 5.2 at 9.8 eV.", "In hindsight, the test on AgO probably shows no error of HSE06's."]}, "run_times": {"this_property": ["HSE06 single point (20 atoms, 32 k-points): 15 s on 16 vCPUs (AMD EPYC).", "r²SCAN single point with independent-particle optics (20 atoms, 64 k-points, 178 bands, k·p interpolation between the k-points): 53 s on 4 vCPUs (AMD EPYC).", "r²SCAN single point with independent-particle optics (20 atoms, 64 k-points, 1 k-point for the optics, 59 empty bands): 20 s on 4 vCPUs (AMD EPYC).", "Together these used 8.9 vCPU-minutes."]}}